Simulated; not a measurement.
{"formula": "Y6NiSe3S2", "space_group": "C2/m", "property": "plasma frequency and Fermi velocity", "method": {"name": "r²SCAN", "program": "The DFT code and BoltzTraP2 26.3.1", "known_error": "In our tests on 28 metals, its plasma frequencies missed the measured ones by 13% in the median and were mostly too high, most of all in the magnets Fe and FeSn, at 1.7 and 2.6 times the measured."}, "notes": ["BoltzTraP2 interpolated the bands from 4362 irreducible k-points. The sums over the Fermi surface are at 300 K, without spin–orbit coupling. The plasma frequency is Drude's, unscreened. All electrons are taken to have one mean free path λ, which isn't calculated. Correlations that make electrons heavier are left out."], "structure": {"cell": {"a": 6.948, "b": 12.026, "c": 7.012, "beta": 109.49}, "sites": [["Y", "4i", 0.2424, 0, 0.769], ["Y", "8j", 0.2337, 0.1589, 0.2276], ["Ni", "2a", 0, 0, 0], ["Se", "2d", 0, 0.5, 0.5], ["Se", "4h", 0, 0.1741, 0.5], ["S", "4g", 0, 0.3341, 0]], "relaxed_in": "r²SCAN", "starting_structure": "a calculated one from the Alexandria database"}, "values": {"plasma_frequency_eV": 1.73, "rms_fermi_velocity_1e5_m_per_s": 3.01, "resistivity_times_mean_free_path_1e-16_ohm_m2": 52.0, "lowest_plasma_frequency_eV": 1.6, "highest_plasma_frequency_eV": 1.94, "resistivity_times_mean_free_path_along_best_axis_1e-16_ohm_m2": 41.1, "resistivity_times_mean_free_path_along_worst_axis_1e-16_ohm_m2": 61.6}, "ground_state": {"method": "r²SCAN", "program": "dft", "energy_above_hull_meV_per_atom": 0, "magnetic_order": "none"}, "notes_on_the_results": {"notes": ["The plasma frequency is 1.94 eV at 7° from [101], 1.64 along b and 1.60 at 7° from [10−1], with a root mean square of 1.73. On their own k-mesh, these sums have 0.29 states per eV and atom at the Fermi level.", "The resistivity times λ is 41.1 × 10⁻¹⁶ Ω m² at 3° from [101], 58.4 along b and 61.6 at 3° from [10−1], with a harmonic mean of 52.0."]}, "run_times": {"this_property": ["r²SCAN single point with band energies, 11 runs (12 atoms, 192 k-points): from 21 s (bands at 84 k-points) to 91 s (bands at 1,720 k-points) on 16 vCPUs (AMD EPYC), summing to 8.4 min.", "BoltzTraP2, band interpolation and Boltzmann transport, 4 runs (12 atoms, 6 bands): from 3 s (84 irreducible k-points) to 11 s (1,720 irreducible k-points) on 4 vCPUs (Intel Xeon), summing to 20 s.", "BoltzTraP2, band interpolation and Boltzmann transport (12 atoms, 6 bands, 4,362 irreducible k-points): 77 s on 32 vCPUs (AMD EPYC).", "Together these used 3.0 vCPU-hours."]}}